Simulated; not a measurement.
{"formula": "TiNbAl2", "space_group": "I-4m2", "property": "electric field gradients and quadrupole couplings", "method": {"name": "r²SCAN", "program": "dft", "known_error": "In our tests on 74 crystals, 83 quadrupole couplings of various elements lay typically 10% from the measured ones, and within 25% four times in five, though small ones can be far off."}, "notes": ["The gradients are for atoms at rest. Vzz is the tensor's principal value of largest size. A coupling is the size of eQVzz/h, for the isotope's tabulated quadrupole moment Q (Stone, IAEA, INDC(NDS)-0833, 2021). A site's number counts its element's sites in the structure's order."], "caution": "Some of these results are doubtful; see the notes after them.", "structure": {"cell": {"a": 3.871, "c": 8.781}, "sites": [["Ti", "2a", 0, 0, 0], ["Nb", "2c", 0, 0.5, 0.25], ["Al", "2b", 0, 0, 0.5], ["Al", "2d", 0, 0.5, 0.75]], "relaxed_in": "r²SCAN", "starting_structure": "a calculated one from the Alexandria database"}, "values": {"sites": {"Ti": {"Vzz_1e21_V_per_m2": -4.44, "asymmetry": 0.0, "isotope": "49Ti", "quadrupole_coupling_size_MHz": 26.5, "highest_NQR_line_MHz": 5.69}, "Nb": {"Vzz_1e21_V_per_m2": -11.2, "asymmetry": 0.0, "isotope": "93Nb", "quadrupole_coupling_size_MHz": 86.6, "highest_NQR_line_MHz": 14.4}, "Al1": {"Vzz_1e21_V_per_m2": 1.29, "asymmetry": 0.0, "Vzz_axis": "along c", "isotope": "27Al", "quadrupole_coupling_size_MHz": 4.57, "highest_NQR_line_MHz": 1.37}, "Al2": {"Vzz_1e21_V_per_m2": 2.24, "asymmetry": 0.0, "Vzz_axis": "along c", "isotope": "27Al", "quadrupole_coupling_size_MHz": 7.96, "highest_NQR_line_MHz": 2.39}}}, "ground_state": {"method": "r²SCAN", "program": "dft", "energy_above_hull_meV_per_atom": 54, "magnetic_order": "none"}, "notes_on_the_results": {"notes": ["By Löwdin's projections, Al1's p orbital along the axis of Vzz holds 0.73 electrons, and the two across it 0.83 each on average; Al2's p orbital along the axis of Vzz holds 0.70 electrons, and the two across it 0.80 each on average. These counts move charge from anions to cations, so they compare only between sites with like neighbours, and to about 0.03 electron. In our tests an imbalance of under 0.2 electron followed the gradient poorly.", "At Ti and Nb, a coarser mesh of k-points may change the gradient by up to a quarter, or by 0.04 × 10²¹ V/m² where it is small.", "The remaining notes are on the crystal's structure and ground state.", "The crystal lies 54 meV per atom above another structure of this formula, one from Alexandria in space group P4/mmm."]}, "run_times": {"this_property": ["r²SCAN single point with electric field gradients (4 atoms, 16,200 k-points): 22 s on 16 vCPUs (Intel Xeon).", "r²SCAN single point with electric field gradients (4 atoms, 6,615 k-points): 37 s on 4 vCPUs (Intel Xeon).", "r²SCAN single point (4 atoms, 3,200 k-points): 28 s on 4 vCPUs (Intel Xeon).", "Together these used 10 vCPU-minutes."]}}